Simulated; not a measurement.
{"formula": "Zr6ON", "space_group": "R32", "property": "surface energy and work function", "of": {"face": "(1 0 -1 1)", "terminations": ["Zr, with N at 0.25 Å, Zr at 0.53 Å and Zr at 0.87 Å beneath it as cut", "Zr, with O at 0.16 Å beneath it as cut"]}, "method": {"name": "r²SCAN on a slab", "program": "dft", "known_error": "In our r²SCAN tests, work functions were 0.2 eV too low on average and up to 0.7 (37 faces of 16 crystals), and five elements' mean surface energies within 21% of measurement; compounds' are untested."}, "notes": ["The surface stress is rough: in our test on one face of a metal, it went from 0.8 to 1.9 N/m with the mesh and the thickness.", "The slab's two sides differ, so its energy and stress are their means, and any pair of numbers is in the order of the terminations.", "The slab is bare and stoichiometric. A learned potential (PET-OMat) chose its cut and starting positions, from which r²SCAN relaxed it, with its middle held. A reconstruction may have been missed, and no other thickness was tried."], "structure": {"cell": {"a": 5.656, "c": 31.4}, "sites": [["Zr", "9d", 0.3411, 0, 0], ["Zr", "9e", 0.3487, 0, 0.5], ["Zr", "18f", 0.0031, 0.6561, 0.9164], ["O", "6c", 0, 0, 0.3746], ["N", "6c", 0, 0, 0.2087]], "relaxed_in": "r²SCAN", "starting_structure": "a calculated one, made by putting other elements into a structure from the Materials Project or the Crystallography Open Database and relaxing it with the learned potential PET-OMat", "slab": {"atoms": 48, "thickness_A": 14.5, "surface_cell": {"a": 5.66, "b": 10.96, "gamma": 104.9}}}, "values": {"mean_surface_energy_J_per_m2": 1.98, "work_function_eV": [3.06, 3.1], "mean_tensile_surface_stress_averaged_over_directions_N_per_m": 1.9, "outer_atoms_move_out_from_slab_middle_A": [{"Zr": -0.13}, {"Zr": -0.2}]}, "ground_state": {"method": "r²SCAN", "program": "dft", "energy_above_hull_meV_per_atom": 6, "magnetic_order": "none"}, "notes_on_the_results": {"notes": ["The cut breaks 41.7 Zr–Zr (3.17 to 3.42 Å), 5.0 Zr–O (2.27 to 2.29 Å) and 3.3 Zr–N (2.25 to 2.27 Å) bonds per nm², for the two new faces together.", "Another cut of this face gives 1.98 J/m², as the mean of its two sides.", "The remaining notes are on the crystal's structure and ground state.", "The crystal lies 6 meV per atom above another structure of this formula, one from Alexandria in space group P-31c."]}, "run_times": {"this_property": ["The learned potential PET-OMat, first guess at the structure, which DFT may not use (16 atoms): 10 s on 4 vCPUs (AMD EPYC).", "The learned potential PET-OMat, screening and relaxations of candidate slabs, 4 runs: from 49 s (at most 112 atoms, 1 face) to 3.3 min (at most 112 atoms, 14 faces) on 16 vCPUs, summing to 6.6 min.", "r²SCAN relaxation in a fixed cell, 2 runs (16 atoms, 49 k-points, cell with vacuum, 4 steps): 25 to 55 s each on 4 vCPUs.", "r²SCAN relaxation in a fixed cell (48 atoms, 28 k-points, cell with vacuum, 7 steps): 6.1 min on 16 vCPUs (Intel Xeon).", "r²SCAN single point, 4 runs (16 atoms): from 63 s (100 k-points, cell with vacuum) to 6.6 min (700 k-points) on 4 vCPUs (Intel Xeon), summing to 13 min.", "r²SCAN single point (48 atoms, 50 k-points, cell with vacuum): 2.4 min on 16 vCPUs (AMD EPYC).", "r²SCAN relaxation in a fixed cell, 2 runs (cell with vacuum, 7 steps): 10 min (112 atoms, 14 k-points) and 11 min (96 atoms, 16 k-points) on 16 vCPUs (Intel Xeon).", "r²SCAN single point, 4 runs: from 77 s (16 atoms, 800 k-points) to 6.3 min (112 atoms, 20 k-points, cell with vacuum) on 16 vCPUs, summing to 15 min.", "Together these used 15 vCPU-hours.", "These runs were for 5 cuts of its faces together."]}}